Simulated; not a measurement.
{"formula": "KCoScCl6", "space_group": "C2", "property": "magnetic ordering temperature, exchange couplings and magnons", "method": {"name": "r²SCAN+U+rVV10 (U = 2.3 eV on Co) fit to collinear orders' energies, with a classical Monte Carlo", "program": "The DFT code and UppASD 6.0.2", "known_error": "On oxides and fluorides with a U it was mostly too low, and came within a quarter of the measured ordering temperature for 7 of 9 in our first test but only 1 of 11 in a second, where it gave 0.1 to 2 times the measured one, and it was far too high for a ferromagnetic iodide."}, "notes": ["These values belong to the calculated collinear order, which may well not be the real one, and another order would have others.", "The couplings are from the energies of collinear orders, with the relaxed crystal held. 20 runs were made, in cells of up to 36 atoms. The k-meshes have 12 to 24 points.", "The model leaves out anisotropy, which can hold a collinear order against a small gain.", "The Curie–Weiss temperature is much rougher than an ordering temperature, and can have the wrong sign where couplings compete.", "A coupling's neighbours are the number of such pairs that an atom of its first site has, on average.", "With the same couplings, quantum spins S would have mean-field and Curie–Weiss temperatures (S + 1)/S times as large as these classical ones.", "With a U the couplings and magnons may still be too strong. Classical spins order too low, which can hide that in the temperature.", "The remaining notes are on the crystal's structure and ground state.", "The crystal's structure is within 0.1 Å of space group P312.", "In our tests on five chlorides and bromides, the gap in r²SCAN with a U was up to 1.5 eV too narrow.", "r²SCAN+U+rVV10 can choose the wrong magnetic order, or give one to a crystal that really has none.", "With a U, an order of the d orbitals can distort a crystal far more than it really does."], "caution": "Some of these results are doubtful; see the notes after them.", "values": {"curie_temperature_K": null, "mean_field_temperature_K": null, "curie_weiss_temperature_K": -1.3, "model_keeps_the_order": false, "magnon_bandwidth_meV": null, "mean_spins_with_what_they_induce_μB": {"Co": 3.0}, "chief_couplings": [{"pair": "Co–Co", "distance_Å": 6.39, "neighbours": 2, "J_meV": -0.08}, {"pair": "Co–Co", "distance_Å": 6.4, "neighbours": 4, "J_meV": -0.03}, {"pair": "Co–Co", "distance_Å": 6.75, "neighbours": 2, "J_meV": -0.01}, {"pair": "Co–Co", "distance_Å": 9.3, "neighbours": 6, "J_meV": -0.01}]}, "structure": {"cell": {"a": 6.389, "b": 11.103, "c": 6.749, "beta": 90.17}, "sites": [["K", "2a", 0, 0, 0], ["Co", "2b", 0, 0.6665, 0.5], ["Sc", "2b", 0, 0.3337, 0.5], ["Cl", "4c", 0.1252, 0.5021, 0.7126], ["Cl", "4c", 0.1808, 0.8146, 0.7085], ["Cl", "4c", 0.1879, 0.1839, 0.71]], "relaxed_in": "r²SCAN+U+rVV10 (U = 2.3 eV on Co)", "starting_structure": "a calculated one from the Alexandria database"}, "ground_state": {"method": "r²SCAN+U+rVV10", "program": "dft", "energy_above_hull_meV_per_atom": 13, "magnetic_order": "ferromagnetic", "kind_of_order_is_decided_in_this_method": false}, "notes_on_the_results": {"notes": ["They are fitted to E = −Σ J e·e over pairs of unit vectors, so a positive J favours parallel spins. There are 7 couplings, out to 9.3 Å, which take in those of longer bonds. Of the couplings, 2 are too small to tell from none, and taken as none. The fit misses the energies by 0.00 meV per spin, where those energies span 0.26 meV per spin. One of the orders lies 0.26 meV per spin below the calculated order.", "All of one atom's couplings add up to: Co −0.33 meV.", "Cooled in UppASD, the model ends in a spiral with a period of about 11 Å, 0.27 meV per spin below this order. In that state the Co–Co pairs at 6.39 Å that are parallel in this order have a mean cosine of −0.92, and the Co–Co pairs at 6.40 Å that are parallel in this order have a mean cosine of −0.20.", "In a classical Monte Carlo (UppASD) the cooled state orders at 0.43 K, against 0.78 K in mean field. Since that state isn't the collinear order that was calculated, neither of its temperatures is given as a value.", "The remaining notes are on the crystal's structure and ground state.", "The crystal's relaxation began in space group P312 with 9 atoms in the primitive cell, and didn't keep that symmetry.", "The magnetic order is undecided, since the lowest states are too close to rank with confidence."]}, "run_times": {"this_property": ["r²SCAN+U+rVV10 single point, 18 runs (spin-polarised): from 11 s (18 atoms, 18 k-points) to 85 s (36 atoms, 16 k-points) on 16 vCPUs, summing to 9.8 min.", "r²SCAN+U+rVV10 single point, 2 runs (18 atoms, 18 k-points, spin-polarised): 42 to 43 s each on 4 vCPUs (Intel Xeon).", "UppASD, classical Heisenberg Monte Carlo temperature scan with the model's ground state (1 spin and 7 couplings per cell, supercells of some thousands of spins): 41 s on 16 vCPUs (Intel Xeon).", "Together these used 2.9 vCPU-hours."]}}